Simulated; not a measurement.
{"formula": "Y2SnTe", "space_group": "I4_1/amd", "property": "relaxed structure and formation energy", "method": {"name": "r²SCAN+rVV10", "program": "dft", "known_error": "On compounds with a large volume per atom in our tests, it missed measured formation enthalpies by 0.06 eV per atom and volumes by 1.7% on average. Its competing phases and elements may have used one too. Put on one zero, their energies agreed within 0.13 meV per atom in nine of ten, but about one magnetic run in fifty ended in another state."}, "notes": ["A learned potential took the relaxation's first steps, and DFT finished it. No distortion of lower symmetry was looked for, except any that an order of spins or orbitals brings, so the crystal may be unstable against one.", "The values with spin–orbit coupling rest on a further run, with no atom moved. All the others leave it out.", "The hull is built from a list of measured and predicted phases of these elements, in the same method. Most of those were relaxed by a learned potential and then loosely by DFT, which in a few left the potential's cell as it was.", "In our tests the cohesive energies of 22 transition metals missed by 0.4 eV per atom on average, and a compound carries its elements' errors in proportion.", "The states at the Fermi level are averaged over about 0.1 eV.", "The formation energy is relative to hcp Y (ferromagnetic in r²SCAN+rVV10, unlike the real metal; the moments lower that metal by about 40 meV per Y atom), grey Sn and trigonal Te.", "Our list of phases has no other structure of this formula, so none was compared."], "values": {"formation_energy_eV_per_atom": -1.3, "energy_above_hull_meV_per_atom": 0, "cohesive_energy_eV_per_atom": 4.96, "band_gap_eV": 0.0, "states_at_fermi_level_per_eV_per_atom": 0.15, "unenhanced_sommerfeld_coefficient_mJ_per_K2_per_mol_of_atoms": 0.35, "density_g_per_cm3": 5.94, "volume_Å3_per_atom": 29.64, "magnetic_order": "none", "formation_energy_with_spin_orbit_eV_per_atom": -1.298, "band_gap_with_spin_orbit_eV": 0.0, "states_at_fermi_level_with_spin_orbit_per_eV_per_atom": 0.15, "dimensions_of_bonding": 3, "is_polar": false, "nearest_neighbours_Å": {"Y–Sn": 3.04, "Y–Te": 3.09}, "neighbours": {"Y": "3 Sn (1 at 3.04 and 2 at 3.09 Å) and 3 Te (2 at 3.09 and 1 at 3.17 Å)", "Sn": "6 Y (2 at 3.04 and 4 at 3.09 Å) [octahedron]", "Te": "6 Y (4 at 3.09 and 2 at 3.17 Å) [TeY₆ octahedron]"}, "lowest_mixture_of_other_formulas": [{"formula": "Y3SnTe2", "space_group": "C2/c", "share_of_atoms": 0.75, "formation_energy_eV_per_atom": -1.426, "structure_is_from": "Alexandria"}, {"formula": "YSn", "space_group": "Cmcm", "share_of_atoms": 0.25, "formation_energy_eV_per_atom": -0.891, "structure_is_by_analogy": true}], "energy_above_that_mixture_meV_per_atom": -7}, "structure": {"origin_choice": 2, "cell": {"a": 6.178, "c": 12.425}, "sites": [["Y", "8e", 0, 0.25, 0.1199], ["Sn", "4a", 0, 0.75, 0.125], ["Te", "4b", 0, 0.25, 0.375]], "relaxed_in": "r²SCAN+rVV10", "before_relaxation": {"source": "a calculated one from the Alexandria database", "space_group": "I4_1/amd", "origin_choice": 2, "cell": {"a": 6.203, "c": 12.448}, "sites": [["Y", "8e", 0, 0.25, 0.1214], ["Sn", "4a", 0, 0.75, 0.125], ["Te", "4b", 0, 0.25, 0.375]]}}, "notes_on_the_results": {"notes": ["Through its 3 Te, Y shares edges with 2 Y, and corners with 11 Y (Y–Te–Y 89 to 180°). That count leaves out Sn.", "The relaxed crystal is itself among the listed phases, one from Alexandria.", "No lower state came from starting with parallel spins.", "It has no gap, as the valence and conduction bands overlap, by at least 0.61 eV.", "With spin–orbit coupling it has no gap, as the valence and conduction bands overlap by at least 0.75 eV. Without it there is none, as they overlap by at least 0.61 eV. The two overlaps come from different k-points, so a change in them needn't all be the coupling's."]}, "run_times": {"relaxation_and_ground_state": ["The learned potential PET-MAD, first guess at the structure, which DFT may not use (8 atoms): 12 s on 4 vCPUs (Intel Xeon).", "r²SCAN+rVV10 single point, 5 runs (8 atoms): from 11 s (147 k-points, light settings) to 18 s (392 k-points) on 4 vCPUs (AMD EPYC), summing to 69 s.", "r²SCAN+rVV10 relaxation (8 atoms, 147 k-points, 5 steps): 8 s on 16 vCPUs (AMD EPYC).", "r²SCAN+rVV10 single point with band energies, 2 runs (8 atoms, 200 k-points): 11 s (bands at 99 k-points) and 12 s (bands at 303 k-points) on 16 vCPUs (AMD EPYC).", "r²SCAN+rVV10 single point with band energies, 2 runs (8 atoms, 200 k-points): 12 s (bands at 10 k-points) and 16 s (bands at 23 k-points) on 4 vCPUs (AMD EPYC).", "r²SCAN+rVV10 single point with density of states (8 atoms, 75 k-points, 600-point k-mesh for the density of states): 12 s on 4 vCPUs (AMD EPYC).", "r²SCAN+rVV10+SOC single point with density of states (8 atoms, 75 k-points, 600-point k-mesh for the density of states): 16 s on 16 vCPUs (AMD EPYC).", "r²SCAN+rVV10+SOC single point with band energies (8 atoms, 75 k-points, bands at 10 k-points): 8 s on 16 vCPUs (AMD EPYC).", "Together these used 23 vCPU-minutes."]}}